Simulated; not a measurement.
{"formula": "FePt8Zn2", "space_group": "C2/m", "property": "magnetic ground state among collinear orders", "method": {"name": "r²SCAN", "program": "dft", "known_error": "On metals of V to Ni other than oxides and halides in our tests, it told rightly whether a magnet has a net moment or is an antiferromagnet in 82 of 96, made strong magnets' net moments 14% too large on average, and gave moments to 13 of 22 that have no magnetic order. Its competing phases and elements may have used any of our builds. Put on one zero, their energies agreed within 0.13 meV per atom in nine of ten, but about one magnetic run in fifty ended in another state."}, "notes": ["The moments are spins alone, and a site's is that within a sphere whose radius is about 0.4 of its atom's shortest bond.", "A label such as Pt1 counts that element's sites, in the structure's order.", "The values with spin–orbit coupling rest on a further run, with no atom moved and the spins started along c. All the others leave it out.", "Moments that are too large can reverse the polarisation's sign, as they do in iron.", "r²SCAN puts the magnetic metals Cr, Fe and Co too low in energy beside many of their compounds, so one that has been made can seem unstable, most of all where that element is among its competing phases.", "In our tests r²SCAN made most magnetic metals' net moments too large, a few by over half. A weak moment can be several times too large, and even a large one may not be real."], "caution": "Some of these results are doubtful; see the notes after them.", "structure": {"cell": {"a": 13.914, "b": 3.942, "c": 6.165, "beta": 106.4}, "sites": [["Fe", "2a", 0, 0, 0], ["Pt", "4i", 0.0957, 0, 0.4505], ["Pt", "4i", 0.1792, 0, 0.9196], ["Pt", "4i", 0.3604, 0, 0.8091], ["Pt", "4i", 0.4544, 0, 0.2727], ["Zn", "4i", 0.2752, 0, 0.3574]], "relaxed_in": "r²SCAN", "starting_structure": "a calculated one from the Alexandria database"}, "values": {"magnetic_order": "ferromagnetic", "kind_of_order_is_decided_in_this_method": false, "net_moment_μB_per_formula_unit": 4.44, "magnetisation_T": 0.32, "site_moments_μB": {"Fe": 3.49, "Pt1": 0.12, "Pt2": 0.14, "Pt3": 0.13, "Pt4": 0.18}, "spin_polarisation_at_fermi_level_percent": -15, "with_spin_orbit": {"sizes_of_spin_moments_μB": {"Fe": 3.47, "Pt": 0.13}, "net_spin_moment_μB_per_formula_unit": 4.31}, "without_it_on_the_same_k_points": {"sizes_of_spin_moments_μB": {"Fe": 3.48, "Pt": 0.14}, "net_spin_moment_μB_per_formula_unit": 4.42}, "list_of_orders": [{"order": "parallel spins", "energy_meV_per_magnetic_atom": 0}, {"order": "spins opposed in none of the Fe–Fe pairs at 3.94 Å, half at 6.17 Å and half at 7.23 Å", "energy_meV_per_magnetic_atom": 1.1}, {"order": "spins opposed in none of the Fe–Fe pairs at 3.94 Å, all at 6.17 Å and none at 7.23 Å", "energy_meV_per_magnetic_atom": 3.4}, {"order": "spins opposed in none of the Fe–Fe pairs at 3.94 Å, all at 6.17 Å and all at 7.23 Å", "energy_meV_per_magnetic_atom": 5.9}, {"order": "spins opposed in all of the Fe–Fe pairs at 3.94 Å, none at 6.17 Å and half at 7.23 Å", "energy_meV_per_magnetic_atom": 51}]}, "ground_state": {"method": "r²SCAN", "program": "dft", "energy_above_hull_meV_per_atom": 59}, "notes_on_the_results": {"notes": ["By their coarse meshes of k-points, the list's energies can be several meV off.", "The polarisation is averaged over about 0.1 eV, and is negative since it favours the minority spin.", "The magnetic order is undecided, since the lowest states are too close to rank with confidence. One of them has opposed spins and no net moment, and the values are for another.", "This is the lowest state found from eight collinear starts. The list's distances and energies, per Fe, are from rougher runs with fewer k-points, on the structure relaxed from parallel spins. With the two compared states relaxed and with the full k-points, the best other state (spins opposed in none of the pairs at 3.94 Å, all at 6.17 Å and none at 7.23 Å) lies 1.5 meV per Fe higher. The list leaves out further states, from +22 up."]}}